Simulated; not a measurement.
{"series": "Loss of C2H4 from MCl4(C2H4) as a neutral molecule, in the gas", "what_changes": "the central atom, M", "about": "These values are gathered from the members' own records, and the series may have further members that aren't given here. A pair of members is compared in the methods that have both. The methods disagree on it if two put it in opposite orders, each by more than any stated margin, and it's otherwise too close to tell if one is within that margin. Signs are counted likewise. A percentage is null where the mean size is within the margin. Agreement between methods doesn't show that they're right.", "quantities": [{"quantity": "the reaction's enthalpy at 298 K, in kJ/mol", "methods_and_checks": ["Single points, in Gaussian bases, on PBE0-D3(BJ) structures, with shared vibrational and spin–orbit terms. CCSD(T) is in a triple-zeta basis, with MP2's correction to quadruple zeta. A member may never have been made. The check that follows covers only the members that are marked as within it. On 25 measured binding enthalpies of neutral ligands (mostly CO on transition metals, and amines and ethers on group 13), ωB97M-V is off by a mean of 13 kJ/mol (12%), and misses the marks that were set beforehand."], "members": [{"member": "TiCl4(C2H4)", "note": "In the lowest form found, C2H4 is only loosely held, over 1.3 times the sum of the covalent radii from the centre.", "ωB97M-V": 6.2, "PBE0-D3(BJ)": 7.2, "r²SCAN-D4": 5.3, "ωB97M(2)": 5.2, "CCSD(T)": 6.2}, {"member": "ZrCl4(C2H4)", "ωB97M-V": 21.0, "PBE0-D3(BJ)": 20.8, "r²SCAN-D4": 18.1, "ωB97M(2)": 19.4, "CCSD(T)": 18.1}, {"member": "HfCl4(C2H4)", "ωB97M-V": 19.0, "PBE0-D3(BJ)": 18.6, "r²SCAN-D4": 15.3, "ωB97M(2)": 18.4, "CCSD(T)": 14.9}, {"member": "SiCl4(C2H4)", "note": "In the lowest form found, C2H4 is only loosely held, over 1.3 times the sum of the covalent radii from the centre.", "ωB97M-V": 4.3, "PBE0-D3(BJ)": 5.0, "r²SCAN-D4": 3.8, "ωB97M(2)": 3.3, "CCSD(T)": 3.6}, {"member": "GeCl4(C2H4)", "note": "In the lowest form found, C2H4 is only loosely held, over 1.3 times the sum of the covalent radii from the centre.", "ωB97M-V": 5.4, "PBE0-D3(BJ)": 5.8, "r²SCAN-D4": 4.5, "ωB97M(2)": 4.2, "CCSD(T)": 4.8}, {"member": "SnCl4(C2H4)", "note": "In the lowest form found, C2H4 is only loosely held, over 1.3 times the sum of the covalent radii from the centre.", "ωB97M-V": 10.0, "PBE0-D3(BJ)": 10.1, "r²SCAN-D4": 8.5, "ωB97M(2)": 8.0, "CCSD(T)": 8.4}], "agreement": {"margin": 4.0, "all methods": {"on_each_member's_sign": {"agree": 5, "disagree": 0, "too_close_to_tell": 1}, "on_each_pair's_order": {"agree": 9, "disagree": 0, "too_close_to_tell": 6}}, "PBE0-D3(BJ) against ωB97M-V": {"on_each_member's_sign": {"agree": 6, "disagree": 0}, "on_each_pair's_order": {"agree": 10, "disagree": 0, "too_close_to_tell": 5}, "mean_difference": 0.267, "mean_absolute_difference_as_percent_of_the_mean_size": 4.2, "mean_absolute_difference_in_changes_between_members_as_percent_of_their_mean_size": 7.8}, "r²SCAN-D4 against ωB97M-V": {"on_each_member's_sign": {"agree": 5, "disagree": 0, "too_close_to_tell": 1}, "on_each_pair's_order": {"agree": 9, "disagree": 0, "too_close_to_tell": 6}, "mean_difference": -1.73, "mean_absolute_difference_as_percent_of_the_mean_size": 15.8, "mean_absolute_difference_in_changes_between_members_as_percent_of_their_mean_size": 17.6}, "ωB97M(2) against ωB97M-V": {"on_each_member's_sign": {"agree": 5, "disagree": 0, "too_close_to_tell": 1}, "on_each_pair's_order": {"agree": 9, "disagree": 0, "too_close_to_tell": 6}, "mean_difference": -1.23, "mean_absolute_difference_as_percent_of_the_mean_size": 11.2, "mean_absolute_difference_in_changes_between_members_as_percent_of_their_mean_size": 7.0}, "CCSD(T) against ωB97M-V": {"on_each_member's_sign": {"agree": 5, "disagree": 0, "too_close_to_tell": 1}, "on_each_pair's_order": {"agree": 9, "disagree": 0, "too_close_to_tell": 6}, "mean_difference": -1.65, "mean_absolute_difference_as_percent_of_the_mean_size": 15.0, "mean_absolute_difference_in_changes_between_members_as_percent_of_their_mean_size": 22.1}}}]}